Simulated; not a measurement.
{"fragment": "Ni(CH3N(CH2)CH2CH(CH3)O)(dmap)", "formula": "NiC10H23N2O2", "abbreviations": {"dmap": "1-dimethylamino-2-propoxide, C5H12NO"}, "face": "δ-Ni₂Si(100)", "about": "Part of a network of reactions for the thermal atomic layer deposition of Ni2Si on itself. The slab was cut from the crystal at rev-vdW-DF2's lattice (a = 5.016, b = 3.715, c = 7.040 Å), and is 6.9 Å thick, with its lowest 44% of atoms held and Ni outermost. In rev-vdW-DF2 it had the lowest surface energy, by only 1 to 3%, of 57 endings of 9 low-index faces that aren't polar, each in its smallest cell, at chemical potentials midway between those of the film's equilibria with its two neighbouring solids. In rev-vdW-DF2's tests of this slab with Cl, CO and an adatom, a finer k-mesh than the energies' moved an energy of adsorption by up to 0.007 eV (0.5%), a wider cell (where the site was the same) by 0.009 eV (0.7%), and more held layers by 0.07 eV (5.0%), where the percentages are of those energies' mean size. The film is taken to be this form of the crystal, though it may grow in another, or be amorphous.", "method": "Plane-wave PAW DFT. rev-vdW-DF2 made the structures and vibrations, from starts that learned potentials proposed, and r²SCAN+rVV10, optB88-vdW and RPBE are single points on those structures. optB88-vdW is close kin to rev-vdW-DF2, so their agreement shows little, and RPBE has no dispersion, so it binds large fragments too weakly. A star marks what is adsorbed. Each fragment is alone in its cell on a clean face, where a film that grows is crowded and rough. Energies are electronic, with no zero-point energy unless they say so. The slab is Ni72Si36, with its lowest 48 atoms held, in a cell of 1.57 nm² by 25 Å, with a dipole correction. Its k-mesh is 2×2 shifted for structures and 2×2 shifted for energies, which are extrapolated from a Gaussian smearing of 0.2 eV. Each energy had a search for lower electronic states. rev-vdW-DF2's also tested for a magnet, and the other methods have spin only where it found one. Free molecules and solids were relaxed in rev-vdW-DF2 too, in cells and meshes of their own, and each method has one cutoff for them and the slab. Atoms count as bonded within 1.22 times the sum of their covalent radii plus 0.1 Å, and hollows of different stacking aren't told apart. Wavenumbers are with the slab held still, so by the reduced mass the stretch of a bond to one of its atoms is too low, by up to about half where that atom is much the lighter.", "search": "The learned potential PET-MAD relaxed 112 starts, which were made by docking it at random sites. It then tried 96 changes to the lowest. Another learned potential relaxed 144 more starts. DFT relaxed 4 of the proposed structures.", "known_errors": ["Against 9 binding energies of H, O and small molecules on Ru, Rh and Ir, derived from measurements, the mean absolute error was 0.33 eV (29% of the mean size) in rev-vdW-DF2, 0.49 (43%) in r²SCAN+rVV10, 0.33 (29%) in optB88-vdW and 0.29 (25%) in RPBE. In rev-vdW-DF2, all of them were too strong. RPBE's error is mostly that of NH₃ and two alkanes, which it binds too weakly or not at all. In rev-vdW-DF2, 7 differences between them of over 0.2 eV (0.61 on average) were 25% off, and 100% had the right sign. So rev-vdW-DF2 missed our pass mark (0.2 eV and 25%, with differences under 50% off and 85% right in sign). Trends between faces are barely tested. No measured case had a halogen, a precursor or a large ligand, or was on Mo or a compound.", "In all 26 whole reactions that were checked against tabulated enthalpies (of metal halides, carbonyls and RuO₄), all four methods put the way from the gaseous precursor to the film too far uphill, by a mean 1.6 to 1.9 eV a molecule (47% to 57% of the mean size). Their spread doesn't show this error, and how it's shared among the steps is unknown.", "A random 75 early fragments were searched again, about three times as hard and from another seed. In rev-vdW-DF2 that found a state over 0.1 eV lower (3% of a mean formation energy) in 6 of them, by at most 0.8 eV. The larger ones among them had had about 50 to 65 starts on PET-MAD, where later ones have 112."], "first_starts_that_became_something_else_on_PET-MAD": {"Ni(dmap)* + CH3N(CH2)CH2CH(CH3)O*": 7, "Ni(CH3N(CH2)CH2CH(CH3)O)* + dmap*": 3}, "formation_energy_eV": {"reaction": "Ni(solid) + 10 CH4(g) + 2 NH3(g) + 2 H2O(g) → Ni(CH3N(CH2)CH2CH(CH3)O)(dmap)* + 13.5 H2(g)", "rev-vdW-DF2": 6.9, "r²SCAN+rVV10": 7.58, "optB88-vdW": 6.69, "RPBE": 12.43, "range": "5.74 eV, 68% of their mean size (0.89 eV without RPBE)", "signs": "agree"}, "in_rev-vdW-DF2": {"bonded": "Ni to 3 Ni and 3 Si; C to 2 Ni; O to 1 Ni and 1 Si; O to 1 Si; N to 1 Ni", "bonds_to_the_slab_Å": {"Ni1–Ni(s)": [2.36, 2.48, 2.49], "Ni1–Si(s)": [2.41, 2.62, 2.64], "C2–Ni(s)": [2.0, 2.3], "O19–Si(s)": [1.8], "O19–Ni(s)": [2.08], "O26–Si(s)": [1.77], "N30–Ni(s)": [2.06]}, "own_bonds_Å": {"Ni1–N5": 2.03, "C2–N5": 1.49, "N5–C6": 1.48, "N5–C10": 1.49, "C10–C13": 1.53, "C13–C15": 1.52, "C13–O19": 1.45, "C20–C24": 1.52, "Ni1–O26": 2.01, "C24–O26": 1.44, "C24–C27": 1.53, "C27–N30": 1.49, "N30–C31": 1.49, "N30–C35": 1.49}, "bader_charge_e": -1.35, "bader_charges_e": {"Ni1": 0.3, "C2": 0.06, "N5": -0.92, "C6": 0.3, "C10": 0.3, "C13": 0.47, "C15": 0.02, "O19": -1.26, "C20": 0.02, "C24": 0.49, "O26": -1.29, "C27": 0.3, "N30": -0.92, "C31": 0.28, "C35": 0.29}, "work_function_eV": {"clean": 4.96, "with_it": 3.35}, "d_band_centre_of_the_bonded_atoms_when_clean_eV": -1.5, "largest_move_of_a_slab_atom_Å": 0.3, "poses_and_their_eV_above_it_on_the_structures_mesh": [["Ni to 3 Ni and 3 Si; C to 2 Ni; O to 1 Ni and 1 Si; O to 1 Si; N to 1 Ni", 0.0], ["Ni to 3 Ni and 3 Si; C to 1 Ni; O to 1 Si (×2); N to 1 Ni", 0.07], ["Ni to 3 Ni and 3 Si; C to 1 Ni; O to 1 Ni and 1 Si; O to 1 Si; N to 1 Ni", 0.09], ["Ni to 3 Ni and 3 Si; C to 1 Ni; O to 1 Ni; O to 1 Si; N to 1 Ni", 0.27]], "structure_Å": "Ni1 0.00 0.00 0.61; C2 -2.61 -0.03 1.44; H3 -3.10 -1.01 1.76; H4 -3.31 0.76 1.77; N5 -1.31 0.09 2.16; C6 -1.07 -1.07 3.05; H7 -1.84 -1.10 3.86; H8 -1.12 -1.99 2.46; H9 -0.08 -0.99 3.51; C10 -1.24 1.35 2.94; H11 -2.04 1.33 3.72; H12 -0.27 1.37 3.46; C13 -1.40 2.65 2.14; H14 -2.38 2.68 1.64; C15 -1.26 3.86 3.05; H16 -1.35 4.78 2.44; H17 -0.28 3.87 3.54; H18 -2.05 3.87 3.81; O19 -0.36 2.69 1.13; C20 3.71 -0.68 2.71; H21 4.45 -0.53 1.92; H22 4.19 -0.53 3.69; H23 3.36 -1.72 2.64; C24 2.51 0.25 2.55; H25 1.75 -0.06 3.28; O26 1.90 0.02 1.26; C27 2.68 1.75 2.84; H28 1.71 2.22 2.58; H29 2.83 1.86 3.93; N30 3.72 2.54 2.14; C31 3.47 3.96 2.51; H32 3.53 4.08 3.61; H33 2.47 4.27 2.16; H34 4.22 4.60 2.02; C35 5.08 2.21 2.64; H36 5.09 2.25 3.75; H37 5.39 1.22 2.31; H38 5.79 2.94 2.24; Ni(s) 0.10 0.31 -1.85; Si(s) -1.06 -1.69 -0.73; Si(s) -0.72 2.23 -0.57; Si(s) 2.40 0.41 -0.39; Ni(s) -2.08 0.35 -0.45; Ni(s) 1.21 -1.63 -0.81; Ni(s) -3.33 -1.73 0.07; Ni(s) 0.51 4.23 0.04; Ni(s) 3.65 2.36 0.08"}, "run_times": ["a search for a fragment's poses with the learned potential PET-MAD (146 atoms): 1,578 s on 16 vCPUs (AMD EPYC).", "relaxations with a learned potential, and not DFT (146 atoms): 27 s on one shared H100.", "rev-vdW-DF2 relaxation of a slab, 5 runs (108 to 146 atoms): 70 to 1,149 s each on 16 vCPUs (AMD EPYC, Intel Xeon).", "rev-vdW-DF2 single point on a slab, with a search for lower electronic states, 4 runs (108 to 146 atoms): 65 to 1,034 s each on 16 vCPUs (AMD EPYC).", "r²SCAN+rVV10 single point on a slab, with a search for lower electronic states, 2 runs (108 to 146 atoms): 272 to 996 s each on 16 vCPUs (AMD EPYC, Intel Xeon).", "optB88-vdW single point on a slab, with a search for lower electronic states, 2 runs (108 to 146 atoms): 69 to 76 s each on 16 vCPUs (AMD EPYC).", "RPBE single point on a slab, with a search for lower electronic states, 2 runs (108 to 146 atoms): 70 to 136 s each on 16 vCPUs (AMD EPYC, Intel Xeon).", "rev-vdW-DF2 force constants of an adsorbate by finite differences in the DFT code, 7 runs (146 atoms): 1,226 to 3,219 s each on 16 vCPUs (AMD EPYC, Intel Xeon)."]}